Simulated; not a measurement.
{"formula": "CsH", "space_group": "Fm-3m", "property": "relaxed structure and ground state", "method": {"name": "BLYP", "program": "dft", "in_general": "The crystal is relaxed with density functional theory in a plane-wave PAW code, using BLYP, a GGA functional, with spin. DFT starts from a learned potential's guess (PET-MAD or PET-OMat) where that lies near the starting structure, and from the starting structure too where the guess goes far. A few collinear magnetic orders are tried wherever a moment survives, and the relaxation keeps the starting symmetry unless such an order lowers it. All this is at 0 K, for perfectly ordered crystals, without zero-point energy, spin–orbit coupling, a Hubbard U or long-range dispersion forces."}, "structure": {"cell": {"a": 6.596}, "sites": [["Cs", "4a", 0, 0, 0], ["H", "4b", 0.5, 0.5, 0.5]], "relaxed_in": "BLYP", "starting_structure": "a measured one from the Crystallography Open Database", "before_relaxation": {"space_group": "Fm-3m", "cell": {"a": 6.376}, "sites": [["Cs", "4a", 0, 0, 0], ["H", "4b", 0.5, 0.5, 0.5]]}}, "values": {"volume_Å3_per_atom": 35.87, "density_g_per_cm3": 3.1, "formation_energy_eV_per_atom": -0.196, "band_gap_eV": 2.54, "least_direct_gap_eV": 2.54, "magnetic_order": "none"}, "measured": ["Measured at an unlisted temperature: a = 6.376 Å (Wyckoff, Crystal Structures, volume 1, 1963; COD 9008622). The relaxed volume is 10.7% larger."], "notes_on_the_results": {"notes": ["Relaxed CsH: space group Fm-3m, 2 atoms in the primitive cell, 35.87 Å³ per atom, 3.10 g/cm³", "Neighbours: Cs has 6 H at 3.30 Å [CsH₆ octahedron]. H has 6 Cs at 3.30 Å.", "Formation energy: −0.196 eV per atom, from bcc Cs (space group Im-3m) and H₂ molecules.", "Magnetism: no moments survive from a start with parallel spins.", "Band gap (BLYP): 2.54 eV, direct, at L."]}, "run_times": {"this_calculation": ["BLYP single point (2 atoms, 5×5×5 k-mesh, spin-polarised): 2 s on 4 vCPUs (AMD EPYC).", "BLYP relaxation, 3 runs (2 atoms): from 3 s (5×5×5 k-mesh, 5 steps) to 3 s (8×8×8 k-mesh, 2 steps) on 4 vCPUs (AMD EPYC), summing to 9 s.", "BLYP single point with band energies, 3 runs (2 atoms, 5×5×5 k-mesh): from 1 s (bands at 47 k-points) to 1 s (bands at 13 k-points) on 4 vCPUs (AMD EPYC), summing to 3 s.", "Together these used 56 vCPU-seconds."]}}